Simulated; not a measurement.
{"formula": "Ag6TaVS8", "space_group": "P-4m2", "property": "electric field gradients and quadrupole couplings", "method": {"name": "r²SCAN+rVV10", "program": "dft", "known_error": "In our tests on 74 crystals, 83 quadrupole couplings of various elements lay typically 10% from the measured ones, and within 25% four times in five, though small ones can be far off."}, "notes": ["The gradients are for atoms at rest. Vzz is the tensor's principal value of largest size. A coupling is the size of eQVzz/h, for the isotope's tabulated quadrupole moment Q (Stone, IAEA, INDC(NDS)-0833, 2021). A site's number counts its element's sites in the structure's order.", "Spin–orbit coupling is left out, which can move the gradients at and beside Ta. In our tests it moved some heavy elements' by next to nothing, and Bi's in Bi₂Se₃ by over half.", "The remaining notes are on the crystal's structure and ground state.", "r²SCAN+rVV10 puts Cu's and Ag's filled d levels too high, so such a compound's gap is typically 0.6 to 1.1 eV too narrow, and can close."], "structure": {"cell": {"a": 8.437, "c": 5.973}, "sites": [["Ag", "1a", 0, 0, 0], ["Ag", "1b", 0.5, 0.5, 0], ["Ag", "4i", 0.2479, 0.2479, 0.5], ["Ta", "1c", 0.5, 0.5, 0.5], ["V", "1d", 0, 0, 0.5], ["S", "4j", 0.2159, 0, 0.2827], ["S", "4k", 0.2738, 0.5, 0.2752]], "relaxed_in": "r²SCAN+rVV10", "starting_structure": "a calculated one from the Open Quantum Materials Database"}, "values": {"sites": {"Ag1": {"Vzz_1e21_V_per_m2": -4.92, "asymmetry": 0.0}, "Ag2": {"Vzz_1e21_V_per_m2": -4.58, "asymmetry": 0.0}, "Ag3": {"Vzz_1e21_V_per_m2": -4.8, "asymmetry": 0.11}, "Ta": {"Vzz_1e21_V_per_m2": -0.46, "asymmetry": 0.0, "isotope": "181Ta", "quadrupole_coupling_size_MHz": 35.0, "highest_NQR_line_MHz": 7.5}, "V": {"Vzz_1e21_V_per_m2": 0.126, "asymmetry": 0.0, "Vzz_axis": "along c", "isotope": "51V", "quadrupole_coupling_size_MHz": 0.158, "highest_NQR_line_MHz": 0.034}, "S1": {"Vzz_1e21_V_per_m2": -0.56, "asymmetry": 0.08, "isotope": "33S", "quadrupole_coupling_size_MHz": 0.936, "highest_NQR_line_MHz": 0.469}, "S2": {"Vzz_1e21_V_per_m2": -2.96, "asymmetry": 0.01, "isotope": "33S", "quadrupole_coupling_size_MHz": 4.97, "highest_NQR_line_MHz": 2.48}}}, "ground_state": {"method": "r²SCAN+rVV10", "program": "dft", "energy_above_hull_meV_per_atom": 46, "magnetic_order": "none"}, "notes_on_the_results": {"notes": ["By Löwdin's projections, V's d orbitals hold 3.81 electrons, and dxy + dx²−y² − (dxz + dyz)/2 − dz² is +0.01, with z along the axis of Vzz. These counts move charge from anions to cations, so they compare only between sites with like neighbours, and to about 0.03 electron. A positive imbalance makes Vzz more positive, but uneven p orbitals, which aren't counted, often outweigh it."]}, "run_times": {"this_property": ["r²SCAN+rVV10 single point with electric field gradients (16 atoms, 175 k-points): 17 s on 16 vCPUs (AMD EPYC).", "r²SCAN+rVV10 single point (16 atoms, 175 k-points): 24 s on 16 vCPUs (AMD EPYC).", "Together these used 11 vCPU-minutes."]}}